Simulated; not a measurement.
{"property": "binding of a point defect to a dislocation", "host": "GaAs", "host_structure": "zinc-blende", "dislocation": "perfect screw dislocation", "burgers_vector": "1/2⟨110⟩, 4.01 Å long", "line": "⟨110⟩", "form": "glide set, reconstructed with a double period, which in r²SCAN lies 0.04 eV/Å above the lowest form found", "defect": "C in place of Ga", "series": ["Substitutes for Ga, and its vacancy, at the perfect screw dislocation (glide set) in GaAs, by defect", "C in place of Ga at the dislocations of GaAs, by dislocation"], "definition": "The defect's energy in the perfect crystal less that at its best place found at the core, each over the same cell without it, so that a positive value means attraction. The defect is defined by the atoms added and removed, and may take any shape. The main value has the Fermi level at the middle of each method's own gap, and on each side the charge that HSE06 makes stable there, among those found. The cores' own bands keep their filling. The guest has left its site and is bonded to Ga, as when it changes places with a neighbour, both at the core and in the perfect crystal. No start had the guest and that neighbour far apart, which may be lower still.", "cell": "A periodic cell of 576 atoms, 16.0 Å long along the line, has two straight dislocations of opposite sign. Each lies 20 Å from the nearest other, and the cell was strained to cancel its mean stress, except along the line. They were begun undissociated, and the cell is too small for widely split partials. One dislocation takes the defect.", "method": "Plane-wave PAW DFT in our DFT code, at 0 K, with no vibrations or spin–orbit coupling. Every run has a cutoff of 330 eV (the middle of its fade, and below the program's default for many elements), with our DFT code's larger frozen core for As, and Gaussian smearing of 0.01 eV. r²SCAN relaxed the structures, at its own lattice. The values in HSE06 and a dielectric-dependent r²SCAN hybrid (8.6% exact exchange, which is 1/ε∞ in r²SCAN) are single points on those. Each supercell's energy follows our DFT code's search for lower electronic states, magnetic ones included. The reference is a perfect supercell of 576 atoms with the same length along the line. Forces are under 0.02 eV/Å, at the k-point (¼, ¼, ¼). Charged cells have Kumagai and Oba's correction, with r²SCAN's static permittivity (a mean of 13.7), and the two cells are aligned by the potential at the atoms farthest from the cores. A charge counts only where our own test finds its carriers bound to the defect, and not spread through the cell or along a core. A carrier that only a hybrid's own relaxation would trap is missed.", "search": "At the core the learned potential PET-MAD made 63 relaxations, from unlike sites and from random leaps. At each charge of the main search another learned potential relaxed 43 starts. DFT relaxed 37 structures: the lowest of those and some sites picked for their strain or bonding, and at other charges its own lowest and some with a bond opened, and some in which the guest had changed places with a neighbour, on selected bonds only. The perfect crystal was searched likewise, with 17 in DFT, some from such a change of places.", "known_errors": "This kind of calculation missed its small check against measurements. In Si, r²SCAN binds neutral O 44% and neutral B 90% more strongly than measured, and neutral Au 53% more weakly, though measurements average over sites. A weaker check of sites, mostly against images of nitride alloys, passed with 9 of 10: in eight cases in GaN, AlN and diamond (four from one experiment) r²SCAN puts the solute on the observed side of the core, as its size alone would, and in GaN it picks the dislocation that gathers more Al, but not the one that gathers more Mg. Binding energies in other hosts, and the charge levels, are unchecked. In 15 repeats, a cell with 1.8 times the atoms changed r²SCAN's binding by 0.025 eV (3%) on average, and by up to 0.08 eV (20%) for a charged dopant in GaAs. In 5, a longer line changed it by 0.016 eV (1%) on average. In 29 random cases, two searches from different seeds, one twice as wide and neither with exchanges of atoms, gave main values within 0.05 eV in 25. For a vacancy and an interstitial in SiC they differed by 0.6 and 0.7 eV (19 and 66%). In 6 cases the energy at some charge differed by over 0.1 eV, so the other charges and the levels are less sure. On 67 bindings in 14 semiconductors, r²SCAN in VASP differed by 0.024 eV (2%) on average, and at most by 0.18 eV (43%), for Cu in InP. That leaves out five in which VASP ended in another spin state, and those in which it gave no value. In 58 tests of r²SCAN, PBEsol and RPBE on small cells, these settings gave forces within 0.5% of those at 600 eV with the default cores.", "charge": {"at_the_core": 1, "in_the_perfect_crystal": 1}, "binding_energy_eV": {"r²SCAN": 1.16, "HSE06": 1.2, "dielectric-dependent r²SCAN hybrid": 1.23}, "agreement": "All find attraction. They span 0.07 eV, or 6% of their mean size.", "by_charge": {"+1": {"r²SCAN at the core": "1 As + 3 Ga at 1.99–2.10 Å, 0.0 μB", "r²SCAN in the perfect crystal": "1 As + 3 Ga at 2.01–2.11 Å, 0.0 μB", "binding_eV": {"r²SCAN": 1.16, "HSE06": 1.2}}, "0": {"r²SCAN at the core": "1 As + 3 Ga at 2.00–2.12 Å, 1.0 μB", "r²SCAN in the perfect crystal": "1 As + 3 Ga at 2.06–2.08 Å, 1.0 μB", "binding_eV": {"r²SCAN": 1.18, "HSE06": 1.23}}, "−1": {"r²SCAN at the core": "1 As + 3 Ga at 1.98–2.06 Å, 0.0 μB", "r²SCAN in the perfect crystal": "3 Ga + 1 As at 2.04–2.06 Å, 0.0 μB", "binding_eV": {"r²SCAN": 1.46, "HSE06": 1.55}}, "−2": {"r²SCAN at the core": "2 As + 1 Ga at 1.93–2.01 Å, 1.0 μB, but not stable while the clean core is neutral, so the core itself may hold these carriers", "r²SCAN in the perfect crystal": "3 Ga + 1 As at 2.02–2.03 Å, 1.0 μB, and metastable, as freeing carriers to a band gains 0.58 eV"}, "−3": {"r²SCAN at the core": "leaves electrons in a band", "r²SCAN in the perfect crystal": "leaves electrons in a band"}}, "charge_levels": {"about": "Transitions between the charges that count, in eV above the perfect crystal's valence edge, so with no shallow, hydrogen-like ones. HSE06 has only the charges that r²SCAN makes stable, or nearly so, in or near its gap, at the core or in the crystal. The core's are given only within the window in which the clean core stays neutral, as judged by the clean array's bands and by opening a bond to trap two carriers. Here it's narrowed by a deeper trap, which separate runs found by relaxing a guest's charged form without the guest.", "r²SCAN": {"crystal's_gap": 0.96, "in_the_perfect_crystal": {"+1/0": 0.46, "0/−1": 0.79}, "window": [0.14, 0.79], "at_the_core": {"+1/0": 0.44, "0/−1": 0.51}, "binding_eV_with_the_Fermi_level_at_the_window's_ends": [1.16, 1.45]}, "HSE06": {"crystal's_gap": 1.36, "in_the_perfect_crystal": {"+1/0": 0.75, "0/−1": 1.06}, "window": [0.17, 1.1], "at_the_core": {"+1/0": 0.73, "0/−1": 0.73}, "binding_eV_with_the_Fermi_level_at_the_window's_ends": [1.2, 1.55]}}, "by_place": {"about": "r²SCAN's binding at each unlike place that it relaxed, with the charge +1 there and in the perfect crystal. It leaves out 2 where the defect didn't hold that charge or the other dislocation changed, which may be lower. In the crystal the guest has changed places with a neighbour, so a place where it has kept its site is omitted, unless that is the best. Where the guest has left its site, x and y are its own, and the volume is that site's.", "columns": ["x from the core's middle (Å)", "y", "the clean site's volume (% over the crystal's)", "nearest atoms", "binding (eV)"], "rows": [[-3.2, -0.1, 5.3, "1 As + 3 Ga at 1.99–2.10 Å", 1.16], [-1.0, 3.0, 5.5, "1 As + 3 Ga at 1.99–2.10 Å", 1.15], [-3.2, -0.1, 5.5, "1 As + 3 Ga at 2.01–2.12 Å", 1.03], [-1.0, 3.1, 5.3, "1 As + 3 Ga at 2.01–2.12 Å", 1.02], [0.6, -0.4, 5.5, "2 As + 2 Ga at 1.98–2.21 Å", 0.93], [4.0, -0.3, -0.4, "1 As + 3 Ga at 1.97–2.13 Å", 0.44], [4.0, -0.3, 5.6, "1 As + 3 Ga at 2.02–2.13 Å", 0.28]]}, "structures_in_r²SCAN": {"about": "Of the main states. Atoms are given in Å from the guest, with z along the line, and at the core y normal to {111}. The crystal's nearest neighbours are 2.45 Å apart. A Löwdin charge depends on its basis, and suits only a comparison of the two places.", "clean_core": {"period_ang": 8.02, "in_8.02_ang_of_line": {"rings_of_3_4_5_or_7_atoms": {"5": 4, "7": 8}, "atoms_without_their_four_usual_neighbours": {"As bonded to 1 As and 3 Ga": 2, "Ga bonded to 3 As and 1 Ga": 2}}, "shortest_and_longest_bonds_ang": {"Ga–As": [2.39, 2.62], "As–As": [2.59, 2.59], "Ga–Ga": [2.61, 2.61]}, "least_and_greatest_bond_angle_deg": [91, 127]}, "at_the_core": {"ang_from_the_core's_middle": 3.2, "clean_site's_Voronoi_volume_percent_over_the_crystal's": 5.3, "clean_site's_neighbours": {"As": 3, "Ga": 1}, "electron's_potential_energy_at_the_clean_site_over_the_far_atoms'_eV": 0.24, "nearest_atoms": "1 As + 3 Ga at 1.99–2.10 Å", "ang_off_its_site": 2.32, "host_atoms_that_moved_over_0.3_bonds": 2, "Lowdin_charge_e": -0.7, "moment_added_to_the_cell_muB": 0.0, "charge_correction_eV": 0.06, "shape": "The guest has left its site and is bonded to Ga, as when it changes places with a neighbour. The clean site is the one that it has left.", "atoms": ["C 0.00 0.00 0.00", "As 1.84 0.73 0.24", "Ga -1.08 0.67 1.64", "Ga 0.07 -2.07 0.33", "Ga -0.94 0.65 -1.76", "As -1.22 3.15 1.62", "As 1.31 -3.29 -1.35", "As -3.33 -0.08 -1.90", "As 2.18 3.10 -0.64", "As 3.67 -0.26 -1.13", "As -2.12 -3.26 0.44", "As -0.11 -0.11 3.94", "As -3.40 -0.09 2.02", "As 0.05 -0.02 -3.96", "As -1.22 3.11 -2.32", "Ga 0.12 -2.47 -3.52", "Ga 1.99 1.00 3.77", "As 1.38 -3.25 2.62", "Ga 1.03 4.07 1.35"]}, "in_the_perfect_crystal": {"nearest_atoms": "1 As + 3 Ga at 2.01–2.11 Å", "ang_off_its_site": 2.38, "host_atoms_that_moved_over_0.3_bonds": 1, "Lowdin_charge_e": -0.68, "moment_added_to_the_cell_muB": 0.0, "charge_correction_eV": 0.06, "shape": "The guest has left its site and is bonded to Ga, as when it changes places with a neighbour.", "atoms": ["C 0.00 0.00 0.00", "As 0.00 -2.01 0.00", "Ga 1.98 0.74 0.00", "Ga -0.99 0.74 -1.72", "Ga -0.99 0.74 1.72", "As 1.14 -3.11 1.98", "As -2.28 -3.11 0.00", "As 1.14 -3.11 -1.98", "As -3.39 0.10 1.97", "As -3.39 0.10 -1.97", "As 3.40 0.11 1.95", "As 3.40 0.11 -1.96", "As -0.01 0.11 3.93", "As -0.01 0.11 -3.93", "As -1.12 3.24 1.95", "As -1.12 3.24 -1.95", "As 2.25 3.24 0.00"]}}, "run_times": ["r²SCAN relaxation of the host alone in the dipole's cell, with a search for lower electronic states, in our DFT code (576 atoms): 50 s on one H100.", "a search of a defect's sites and shapes, with the learned potential PET-MAD, 2 runs (576 atoms): 312 to 381 s each on 16 vCPUs (AMD EPYC).", "r²SCAN relaxation of the defect in the dipole's cell, with a search for lower electronic states, in our DFT code, 12 runs (576 atoms): 50 to 188 s each on one H200.", "relaxations with a learned potential, and not DFT, 10 runs (576 atoms): 2 to 20 s each on one shared H100.", "r²SCAN relaxation of the defect in the dipole's cell, with a search for lower electronic states, in our DFT code, 25 runs (576 atoms): 48 to 174 s each on one H100.", "r²SCAN relaxation of the host after the guest has left, in the dipole's cell, with a search for lower electronic states, in our DFT code, 4 runs (576 atoms): 53 to 61 s each on one H100.", "HSE06 single point of the defect in the dipole's cell, with a search for lower electronic states, in our DFT code, 4 runs (576 atoms): 94 to 122 s each on one H100.", "HSE06 single point of the host alone in the dipole's cell, with a search for lower electronic states, in our DFT code (576 atoms): 85 s on one H200.", "r²SCAN relaxation of carriers that the clean core traps, in the dipole's cell, with a search for lower electronic states, in our DFT code, 3 runs (576 atoms): 52 to 392 s each on one H200.", "HSE06 single point of carriers that the clean core traps, in the dipole's cell, with a search for lower electronic states, in our DFT code, 2 runs (576 atoms): 87 to 94 s each on one H200.", "r²SCAN relaxation of carriers that the clean core traps, in the dipole's cell, with a search for lower electronic states, in our DFT code (576 atoms): 57 s on one H100.", "dielectric-dependent r²SCAN hybrid single point of the defect in the dipole's cell, with a search for lower electronic states, in our DFT code (576 atoms): 128 s on one H100.", "dielectric-dependent r²SCAN hybrid single point of the host alone in the dipole's cell, with a search for lower electronic states, in our DFT code (576 atoms): 117 s on one H200.", "r²SCAN relaxation of the host alone in the perfect supercell, with a search for lower electronic states, in our DFT code (576 atoms): 41 s on one H100.", "r²SCAN relaxation of the defect in the perfect supercell, with a search for lower electronic states, in our DFT code, 7 runs (576 atoms): 44 to 136 s each on one H200.", "r²SCAN relaxation of the defect in the perfect supercell, with a search for lower electronic states, in our DFT code, 10 runs (576 atoms): 45 to 163 s each on one H100.", "HSE06 single point of the defect in the perfect supercell, with a search for lower electronic states, in our DFT code, 3 runs (576 atoms): 92 to 110 s each on one H100.", "HSE06 single point of the host alone in the perfect supercell, with a search for lower electronic states, in our DFT code (576 atoms): 87 s on one H200.", "dielectric-dependent r²SCAN hybrid single point of the defect in the perfect supercell, with a search for lower electronic states, in our DFT code (576 atoms): 124 s on one H100.", "dielectric-dependent r²SCAN hybrid single point of the host alone in the perfect supercell, with a search for lower electronic states, in our DFT code (576 atoms): 114 s on one H200."]}